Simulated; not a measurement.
{"reaction": "ReF5 → ReF4 + F", "what": "Loss of F from rhenium pentafluoride as a radical, in the gas", "about": "Each species is calculated as one uncharged molecule in vacuum, in its lowest form found, whatever its form in a real solid, liquid or vapour. Molecules are chosen to fill series, and some have never been made.", "series": ["Loss of F from MF5 as a radical, in the gas", "Loss of X from ReX5 as a radical, in the gas", "Loss of F from ReFₙ as a radical, in the gas"], "method": {"program": "The DFT code, in Gaussian basis sets, with all electrons and scalar relativity (X2C).", "structures": "Shapes, conformers and spins were searched with the learned potential OrbMol-v2. The lowest few of each spin were then relaxed in PBE0-D3(BJ), which also gave the harmonic vibrations. That used x2c-TZVPPall on C and H, and the energies' basis on other atoms.", "energies": "Single points on those structures, each with a search for lower electronic states, in x2c-TZVPPall (quadruple zeta from K on) with added diffuse functions, and with no counterpoise correction. Open shells are unrestricted, and so is a singlet where that lowers it. Each species has the spin that is lowest in ωB97M-V, which is the main method. ωB97M(2) is a double hybrid. Its second-order term can fail badly for a partly filled d shell, above all in the first row.", "CCSD(T)": "On restricted Hartree–Fock orbitals, in x2c-TZVPPall, plus MP2's change on going to x2c-QZVPPall with added diffuse functions. Hf to Hg instead have cc-pwCVTZ-PP and cc-pwCVQZ-PP, with core potentials. The valence is correlated, with any shells just under it, and the rest is frozen. It isn't extrapolated to a complete basis.", "thermal_terms": "An ideal gas at 1 bar, of rigid rotors with PBE0-D3(BJ)'s unscaled harmonic vibrations. The entropy of modes under about 100 cm⁻¹ is damped by Grimme's formula. Only one conformer counts, so entropies and free energies of floppy molecules are rough. All the methods share these terms, and the spin–orbit shift.", "charges_and_bond_orders": "Intrinsic charges and spin populations come from the DFT code's own form of intrinsic atomic orbitals, and bond orders are Wiberg–Mayer indices in similar orbitals.", "spin_orbit_coupling": "Its shift is that of self-consistent two-component PBE0, in a triple-zeta basis with spin–orbit core potentials on heavy atoms. A light degenerate radical has its first-order lowering instead, and a free F, Cl or Br atom has its hydride's shift plus that lowering (an atom's from the DFT code's built-in PBE atom)."}, "check_against_measurements": "On 30 measured transition metals' bond enthalpies (nearly all to F, Cl or methyl, and none of them to Zr or Hf), ωB97M-V is off by a mean of 18 kJ/mol (4.8%), and passes the marks that were set beforehand. Its changes between like molecules are 23% off, and 47 of the 49 clear ones have the right sign. The other methods' mean errors are PBE0-D3(BJ) 3.7%, r²SCAN-D4 6.2%, ωB97M(2) 5.3%, CCSD(T) 3.8% on 25. CCSD(T)'s leaves out 1 case with a free Cu atom or opposed spins, withheld by a rule made after this check showed that such values can be far off.", "check_of_the_search": "Of 139 random reactions that were searched again, with 2.5 times the effort and other random starts, 0 of 263 species and 2 of 32 saddles came out over 4 kJ/mol lower. The largest fall in a barrier was 41 kJ/mol (13%). The reaction enthalpies moved by a mean of 0.1 kJ/mol (0.04%). That leaves out 1 whose repeat hadn't ended.", "products_less_reactants": {"enthalpy_at_298_K_kJ_per_mol": {"ωB97M-V": 382.4, "PBE0-D3(BJ)": 376.1, "r²SCAN-D4": 402.3, "ωB97M(2)": 386.9, "CCSD(T)": 379.4}, "agreement": "The 5 values agree on its sign. They span 26 kJ/mol, or 7% of ωB97M-V's.", "its_parts_kJ_per_mol": {"ωB97M-V electronic energy": 391.8, "spin–orbit shift": -5.6, "PBE0-D3(BJ) zero-point energy": -6.9, "heating to 298 K": 3.1}, "PBE0-D3(BJ)_entropy_at_298_K_J_per_mol_K": 134, "ωB97M-V_Gibbs_energy_at_1_bar_kJ_per_mol": {"298 K": 342, "500 K": 315, "700 K": 288}, "D3(BJ)_dispersion's_part_of_PBE0's_value_kJ_per_mol": 2.4}, "the_broken_bond_in_PBE0-D3(BJ)": {"ligand": "F", "distances_Å": {"Re–F": 1.892}, "bond_order": 0.67, "relaxed_force_constant_N_per_m": 445, "ligand's_intrinsic_charge_e": -0.54, "ligand's_Bader_charge_e": -0.63, "electronic_energy_to_part_the_unrelaxed_fragments_kJ_per_mol": 542, "their_relaxation_afterwards_kJ_per_mol": {"the rest": -156, "the ligand": 0}}, "ceilings_on_the_rate": {"method": "A rough ceiling, as no path was searched: the equilibrium constant, times the rate at which the two products would rejoin if every collision of hard spheres 5 Å across did so, and at most kT/h. A barrier to rejoining, a change of spin or the need to line up makes the real rate lower, perhaps by powers of ten. It's the forward rate alone, in the high-pressure limit, so a small molecule at a reactor's pressure can be far slower, and a surface far faster. The rates aren't checked against measurements, and an error of 10 kJ/mol changes one 8-fold at 300 °C. The methods share their entropies, whose error can be tenfold too, and isn't in the spread.", "200 °C": {"log10_of_the_rate_per_s": {"ωB97M-V": -25.2, "PBE0-D3(BJ)": -24.5, "r²SCAN-D4": -27.4, "ωB97M(2)": -25.7, "CCSD(T)": -24.9}, "spread_across_methods_in_powers_of_ten": 2.9, "in_ωB97M-V": {"set_by": "the products' parting", "ΔH_kJ_per_mol": 383, "log10_of_the_prefactor_of_exp(−ΔH/RT)_per_s": 17.0}}, "300 °C": {"log10_of_the_rate_per_s": {"ωB97M-V": -17.9, "PBE0-D3(BJ)": -17.3, "r²SCAN-D4": -19.7, "ωB97M(2)": -18.3, "CCSD(T)": -17.6}, "spread_across_methods_in_powers_of_ten": 2.4, "in_ωB97M-V": {"set_by": "the products' parting", "ΔH_kJ_per_mol": 383, "log10_of_the_prefactor_of_exp(−ΔH/RT)_per_s": 17.0}}, "400 °C": {"log10_of_the_rate_per_s": {"ωB97M-V": -12.8, "PBE0-D3(BJ)": -12.3, "r²SCAN-D4": -14.3, "ωB97M(2)": -13.1, "CCSD(T)": -12.5}, "spread_across_methods_in_powers_of_ten": 2.0, "in_ωB97M-V": {"set_by": "the products' parting", "ΔH_kJ_per_mol": 383, "log10_of_the_prefactor_of_exp(−ΔH/RT)_per_s": 16.9}}}, "species": [{"species": "ReF5", "name": "rhenium pentafluoride", "formula": "F5Re", "spin": "triplet", "⟨S²⟩_in_ωB97M-V": 2.006, "spins_tried": ["singlet", "triplet"], "electronic_energies_of_other_low_spins_over_this_one_kJ_per_mol": {"broken-symmetry singlet (a mixture of spins, with ⟨S²⟩ = 1.00 in ωB97M-V)": {"ωB97M-V": 35.3, "PBE0-D3(BJ)": 35.7, "r²SCAN-D4": 34.3, "ωB97M(2)": 33.7}}, "starts_relaxed": {"by the learned potential": 22, "by DFT, until clearly higher": 10}, "in_PBE0-D3(BJ)": {"bonds_to_the_centre": [{"ligand": "F", "count": 3, "distances_Å": {"Re–F": 1.805}, "bond_order": 0.87, "relaxed_force_constant_N_per_m": 571, "ligand's_intrinsic_charge_e": -0.4}, {"ligand": "F", "count": 2, "distances_Å": {"Re–F": 1.891}, "bond_order": 0.67, "relaxed_force_constant_N_per_m": 446, "ligand's_intrinsic_charge_e": -0.53}], "angles_degrees": {"F–Re–F": [90, 120, 180]}, "centre's_charge_e": {"intrinsic": 2.25, "Bader": 2.9}, "centre's_intrinsic_spin_population": 1.6, "dipole_moment_D": 0.0, "highest_filled_level_eV": -8.24, "orbital_gap_eV": 4.25, "zero_point_energy_kJ_per_mol": 29.5, "entropy_at_298_K_J_per_mol_K": 361, "strongest_harmonic_infrared_bands_[cm⁻¹,km/mol]": [[159, 2], [223, 45], [661, 269], [761, 267]], "atoms_Å": "Re 0.000 0.000 0.000; F 0.193 1.179 -1.353; F 1.848 -0.393 -0.081; F -1.849 0.394 0.080; F -0.383 -1.727 -0.356; F 0.192 0.550 1.708"}}, {"species": "ReF4", "name": "rhenium tetrafluoride", "formula": "F4Re", "spin": "quartet", "⟨S²⟩_in_ωB97M-V": 3.757, "spins_tried": ["doublet", "quartet"], "electronic_energies_of_other_low_spins_over_this_one_kJ_per_mol": {"broken-symmetry doublet (a mixture of spins, with ⟨S²⟩ = 1.06 in ωB97M-V)": {"ωB97M-V": 22.4, "PBE0-D3(BJ)": 34.2, "r²SCAN-D4": 15.0, "ωB97M(2)": 18.5}}, "starts_relaxed": {"by the learned potential": 34, "by DFT, until clearly higher": 11}, "in_PBE0-D3(BJ)": {"bonds_to_the_centre": [{"ligand": "F", "count": 4, "distances_Å": {"Re–F": 1.85}, "bond_order": 0.77, "relaxed_force_constant_N_per_m": 489, "ligand's_intrinsic_charge_e": -0.48}], "angles_degrees": {"F–Re–F": [90, 180]}, "centre's_charge_e": {"intrinsic": 1.91, "Bader": 2.46}, "centre's_intrinsic_spin_population": 2.71, "dipole_moment_D": 0.01, "highest_filled_level_eV": -8.57, "orbital_gap_eV": 3.92, "zero_point_energy_kJ_per_mol": 22.6, "entropy_at_298_K_J_per_mol_K": 336, "strongest_harmonic_infrared_bands_[cm⁻¹,km/mol]": [[192, 55], [694, 528]], "atoms_Å": "Re 0.000 0.000 0.000; F 1.492 -1.090 -0.096; F 0.334 0.604 -1.716; F -1.492 1.089 0.091; F -0.332 -0.606 1.716"}}, {"species": "F", "name": "fluorine atom", "formula": "F", "smiles": "[F]", "spin": "doublet", "⟨S²⟩_in_ωB97M-V": 0.752}], "run_times": ["search over shapes, conformers and spins, with the learned potential OrbMol-v2, 2 runs (5 to 6 atoms): 26 to 27 s each on 4 vCPUs (AMD EPYC).", "PBE0-D3(BJ) relaxations and vibrations, in the DFT code, 3 runs (1 to 6 atoms): 4 to 5,466 s each on 4 vCPUs (AMD EPYC).", "single points in four functionals, with PBE0's charges and bond orders, in the DFT code, 5 runs (1 to 6 atoms): 3 to 748 s each on 4 vCPUs (AMD EPYC).", "PBE0 single points without and with spin–orbit coupling, in the DFT code, 3 runs (2 to 6 atoms): 3 to 90 s each on 4 vCPUs (AMD EPYC).", "CCSD(T) in a triple-zeta basis, and MP2 in a quadruple-zeta one, in the DFT code (6 atoms): 337 s on 16 vCPUs (AMD EPYC).", "CCSD(T) in a triple-zeta basis, and MP2 in a quadruple-zeta one, in the DFT code (5 atoms): 324 s on 8 vCPUs (AMD EPYC).", "CCSD(T) in a triple-zeta basis, and MP2 in a quadruple-zeta one, in the DFT code (1 atoms): 4 s on 4 vCPUs (AMD EPYC).", "PBE0-D3(BJ) single points of the two unrelaxed fragments, in the DFT code (5 atoms): 18 s on 4 vCPUs (AMD EPYC)."]}